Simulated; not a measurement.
{"formula": "Mg5TeSe4", "space_group": "P3m1", "property": "orbital make-up of the electronic states", "method": {"name": "r²SCAN+rVV10, with Löwdin's projections of the states", "program": "our DFT code", "known_error": "In our tests on 61 crystals, our DFT code and VASP agreed within 0.05 eV on a centre and 1 point on a share nine times in ten, but another choice of orbitals often changes a share by 10 to 60% of itself, and typically moves a centre by 0.1 eV, or by 0.3 for an early metal's d and 0.7 for a metal's p."}, "notes": ["Our DFT code projects the states on free atoms' orbitals, made orthogonal by Löwdin's method, and our own script averages over energy, so counts and shares are approximate.", "A shell's centre is the mean energy of the middle 80% of its filled states, over all its element's atoms, and its marks are the means around their 10% and 90% points. Its count includes its share of the bonds, so a formally empty shell has one too.", "Energies are from the valence-band top, and states are counted down to −17 eV. A shell may have gaps between its marks, so its centre is a mean and needn't be a level. Weight in a distant band can pull a mark far out, and the centre too.", "The shares of the highest filled and the lowest empty state are means over any states that are degenerate with them. Those within 0.3 eV can differ, since a flatter band nearby can outweigh that state.", "These states are calculated without spin–orbit coupling, which would split Se 4p and Te 5p.", "The remaining notes are on the crystal's structure and ground state.", "The gap in r²SCAN+rVV10 is typically 20 to 30% too narrow, by our tests.", "With spin–orbit coupling a gap in r²SCAN+rVV10 is usually too narrow, so it needn't be nearer the real one than the gap without."], "caution": "Some of these results are doubtful; see the notes after them.", "structure": {"cell": {"a": 4.278, "c": 34.591}, "sites": [["Mg", "1a", 0, 0, 0], ["Mg", "1a", 0, 0, 0.1933], ["Mg", "1a", 0, 0, 0.3869], ["Mg", "1a", 0, 0, 0.5804], ["Mg", "1a", 0, 0, 0.7903], ["Mg", "1b", "1/3", "2/3", 0.0966], ["Mg", "1b", "1/3", "2/3", 0.2901], ["Mg", "1b", "1/3", "2/3", 0.4836], ["Mg", "1b", "1/3", "2/3", 0.6771], ["Mg", "1b", "1/3", "2/3", 0.8869], ["Te", "1a", 0, 0, 0.7096], ["Te", "1a", 0, 0, 0.9193], ["Se", "1a", 0, 0, 0.119], ["Se", "1a", 0, 0, 0.3125], ["Se", "1a", 0, 0, 0.506], ["Se", "1b", "1/3", "2/3", 0.0222], ["Se", "1b", "1/3", "2/3", 0.2157], ["Se", "1b", "1/3", "2/3", 0.4093], ["Se", "1b", "1/3", "2/3", 0.6028], ["Se", "1b", "1/3", "2/3", 0.8125]], "relaxed_in": "r²SCAN+rVV10", "starting_structure": "a calculated one from the Alexandria database"}, "values": {"filled_shells": {"Te 5s": {"electrons_per_atom": 1.8, "centre_eV": -10.29, "lower_mark_eV": -10.7, "upper_mark_eV": -9.3}, "Te 5p": {"electrons_per_atom": 5.4, "centre_eV": -1.77, "lower_mark_eV": -3.5, "upper_mark_eV": -0.6}, "Se 4p": {"electrons_per_atom": 5.4, "centre_eV": -2.53, "lower_mark_eV": -3.9, "upper_mark_eV": -1.5}}, "shares_within_0.3_eV_of_the_valence_band_top_percent": {"Te 5p": 95, "Se 4p": 2, "the rest": 3}, "shares_within_0.3_eV_of_the_conduction_band_bottom_percent": {"Se 4p": 5, "Te 5s": 2, "the rest": 93}, "shares_of_the_highest_filled_state_percent": {"Te 5p": 96, "Se 4p": 1, "the rest": 2}, "shares_of_the_lowest_empty_state_percent": {"Te 5s": 3, "Se 4p": 1, "the rest": 96}}, "ground_state": {"method": "r²SCAN+rVV10", "program": "our DFT code", "energy_above_hull_meV_per_atom": 31, "magnetic_order": "none"}, "notes_on_the_results": {"notes": ["The rest of the states lies in shells that aren't named, such as most elements' outer s, or in no orbital, as between the atoms. At the conduction-band bottom it is so large that the named shells are a poor description. Most metals' empty p shells aren't projected on, so their neighbours' counts and shares take in part of that weight."]}, "run_times": {"this_property": ["Our DFT code, r²SCAN+rVV10 single point with density of states (20 atoms, 147 k-points, 675-point k-mesh for the density of states): 1.8 min on 16 vCPUs (AMD EPYC)."]}}